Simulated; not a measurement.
{"formula": "Co5Rh2", "space_group": "C2/c", "property": "magnetocrystalline anisotropy and orbital moments", "method": {"name": "r²SCAN with spin–orbit coupling, in the projected form, by second variation, summed by tetrahedra, without the spins' canting", "program": "dft", "known_error": "On 20 ferromagnetic metals in our tests, given their measured structures and orders, it had the measured easy direction for 16 and the anisotropy constant within a factor of two for 10, but another order can reverse its sign. r²SCAN has no unique form for spins that can tilt. On 60 random magnets with small cells, in the DFT code but with smearing, older PAW data and coarser k-meshes, the spin–orbit part in its multicollinear form, which we trust less, differed from the projected form's by a median of 21%, and had the other sign for 6."}, "notes": ["The anisotropy field is 2K/M, the magnetic hardness is √(K/μ₀M²), and the bound on the energy product is for a coercivity as large as that field.", "The anisotropy is for 0 K, and includes the dipolar energy. We haven't tested the orbital moments against measurements.", "An element's sites are numbered as they come in the structure.", "The remaining notes are on the crystal's structure and ground state.", "r²SCAN puts the magnetic metals Cr, Fe and Co too low in energy beside many of their compounds, so one that has been made can seem unstable, most of all where that element is among its competing phases.", "r²SCAN can give a metal moments that are too large, or that the real one lacks, and can choose the wrong order."], "caution": "The crystal's structure or ground state is in some doubt; see the notes after the results.", "structure": {"cell": {"a": 11.326, "b": 4.406, "c": 6.643, "beta": 94.48}, "sites": [["Co", "4e", 0, 0.1681, 0.25], ["Co", "8f", 0.1506, 0.1667, 0.9635], ["Co", "8f", 0.2132, 0.3238, 0.3171], ["Rh", "8f", 0.0749, 0.3232, 0.6055]], "relaxed_in": "r²SCAN", "starting_structure": "a calculated one from the Alexandria database"}, "values": {"anisotropy_constant_MJ_per_m3": 0.16, "anisotropy_energy_meV_per_magnetic_atom": 0.017, "easy_axis": "[0.45 0 1]", "direction_is_clear_of_the_k_point_error": true, "anisotropy_field_T": 0.26, "magnetic_hardness_parameter": 0.29, "bound_on_the_energy_product_kJ_per_m3": 272, "spin_magnetisation_T": 1.58, "orbital_moments_μB": {"spins along [0.45 0 1]": {"Co1": 0.104, "Co2": 0.098, "Co3": 0.093, "Rh": 0.059}, "spins along [−0.80 0 1]": {"Co1": 0.099, "Co2": 0.093, "Co3": 0.092, "Rh": 0.059}}}, "ground_state": {"method": "r²SCAN", "program": "dft", "energy_above_hull_meV_per_atom": 35, "magnetic_order": "ferromagnetic"}, "notes_on_the_results": {"notes": ["Spin–orbit coupling is added to the collinear state by second variation. In r²SCAN the spin moments within atomic spheres are Co1 2.07, Co2 2.05, Co3 2.03, Rh 0.88 μB. The magnetic atoms are taken to be those of Co1, Co2 and Co3.", "The easiest direction is [0.45 0 1]. Spins along [−0.80 0 1] cost 0.0168 meV per magnetic atom more, and along b, the hardest, 0.0172. The barrier between the first two is K = 0.163 MJ/m³, to within about 0.039 from the k-points and how they are summed.", "In meV per magnetic atom, the energy along [−0.80 0 1] less that along [0.45 0 1] is made of +0.0162 from spin–orbit coupling in second variation with smearing, −0.0001 from removing the smearing and +0.0007 from the dipolar fields between the atoms (without a sample's shape). Half the change in each element's spin–orbit energy is Co +0.0044, Rh +0.0076. That splits what two elements cause together equally between them, and would add up to the first part if second order were exact.", "Orbital moments are means over a site's atoms, projected on orthogonalised (Löwdin) atomic orbitals, in second variation, and positive where parallel to the atom's spin.", "The dipolar part is summed over the spin density of the run without spin–orbit coupling. It leaves out each atom's field on itself, taking an atom to be all the points that lie nearest to it. With touching spheres as the atoms, it would be +0.0008 meV per magnetic atom, in place of +0.0007.", "In its projected form, r²SCAN sees the spin density only along the direction that is being tested, so a tilt of the spins away from that direction has no exchange field. Symmetry lets the spins cant when they lie along some of these directions. The projected form leaves out the energy of that canting, which can exceed the whole anisotropy, and reverse its sign.", "The finest k-mesh has 2,304 points. The directions' energies are summed on it by tetrahedra, which have no smearing but converge more slowly with the k-mesh. The density, the spin and orbital moments and the elements' shares have a Gaussian smearing of 0.1 eV. The PAW data and the cutoff, of 561 eV, are the defaults of the DFT code.", "The remaining notes are on the crystal's structure and ground state.", "The ground state leaves out spin–orbit coupling, which is strong on Rh, and can change or remove the moments, and with them the order and any gap."]}, "run_times": {"this_property": ["r²SCAN single point (14 atoms, 288 k-points, spin-polarised): 38 s on 8 vCPUs (Intel Xeon).", "NumPy and SciPy, dipolar sum over the spin density: 5 s on 8 vCPUs (Intel Xeon).", "r²SCAN single point with force-theorem magnetic anisotropy, continued from the converged state (14 atoms, 288 k-points, 2,304-point k-mesh for the non-self-consistent bands, spin-polarised): 8.9 min on 8 vCPUs (Intel Xeon).", "Together these used 77 vCPU-minutes."]}}